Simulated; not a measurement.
{"formula": "SrAg2RuF8", "space_group": "P2/m", "property": "effective masses", "method": {"name": "r²SCAN without spin–orbit coupling or phonons, as the bare bands' conductivity masses, averaged over each edge's carriers at 300 K", "program": "The DFT code and BoltzTraP2 26.3.1", "known_error": "We have no test on magnets or on bands as narrow as its electrons' and holes', whose masses depend strongly on the functional, and whose real carriers often hop as small polarons."}, "notes": ["A carrier's mass is the harmonic mean over directions.", "The distance to the next band is the least at one k-point, among the states within 0.1 eV of the edge.", "The moments are held in their order, which a real crystal may have lost at 300 K. Another order, even of nearly the same energy, can halve or double a heavy mass.", "Values are capped at 50 mₑ. A heavier mass is only rough, and the interpolation's noise can make it far too light.", "The remaining notes are on the crystal's structure and ground state.", "r²SCAN can choose the wrong magnetic order, or give one to a crystal that really has none."], "caution": "Some of these results are doubtful; see the notes after them.", "values": {"electron_mass_mₑ": 45, "electron_masses_by_direction_mₑ": {"along c": 22, "along b": "over 50", "normal to the bc plane": "over 50"}, "electron_density_of_states_mass_mₑ": 19, "effective_density_of_conduction_states_at_300_K_per_cm3": 2.1e+21, "distance_to_the_next_conduction_band_of_its_spin_eV": 0.05, "hole_mass_mₑ": "over 50", "hole_masses_by_direction_mₑ": {"at 4° from c": 22, "at 4° from the normal to the bc plane": "over 50", "along b": "over 50"}, "hole_density_of_states_mass_mₑ": 22, "effective_density_of_valence_states_at_300_K_per_cm3": 2.5e+21, "distance_to_the_next_valence_band_of_its_spin_eV": 0.18}, "structure": {"cell": {"a": 4.287, "b": 7.45, "c": 5.586, "beta": 95.43}, "sites": [["Ag", "2i", 0, 0.2512, 0], ["Sr", "1g", 0.5, 0, 0.5], ["Ru", "1h", 0.5, 0.5, 0.5], ["F", "2m", -0.003, 0, 0.2575], ["F", "2n", 0.1254, 0.5, 0.2922], ["F", "4o", 0.3946, 0.2997, 0.7064]], "relaxed_in": "r²SCAN", "starting_structure": "a calculated one from the Alexandria database"}, "ground_state": {"method": "r²SCAN", "program": "dft", "energy_above_hull_meV_per_atom": 45, "magnetic_order": "antiferromagnetic"}, "notes_on_the_results": {"notes": ["Electrons: 22.5 mₑ along c, 66 along b and 150 normal to the bc plane, with a harmonic mean of 45.3. Their density-of-states mass, with all bands and valleys, is 19.4 mₑ. At the edge's own wavevector, the next band of its spin lies 0.10 eV higher. Among the states within 0.1 eV of the edge, that vertical distance falls to about 0.05 eV.", "Holes: 22.0 mₑ at 4° from c, 84 at 4° from the normal to the bc plane and 610 along b, with a harmonic mean of 51. Their density-of-states mass, with all bands and valleys, is 21.8 mₑ. At the edge's own wavevector, the next band of its spin lies 0.21 eV lower. Among the states within 0.1 eV of the edge, that vertical distance falls to about 0.18 eV.", "The gap of these bands, 0.78 eV, is well under HSE06's, 2.26, so their edges may be other states than the real ones, or have other shapes.", "The magnetic cell is twice as large as the crystal's primitive cell. That folds the bands, so the next band can be the same one, brought from another wavevector.", "The remaining notes are on the crystal's structure and ground state.", "Without a U, the gap in r²SCAN of a compound with moments on an open d shell can be several times too narrow.", "The ground state leaves out spin–orbit coupling, which is strong on Ru, and can change or remove the moments, and with them the order and any gap."]}, "run_times": {"this_property": ["r²SCAN single point with band energies, 5 runs (24 atoms, 120 k-points, spin-polarised): from 31 s (bands at 2 k-points) to 1.8 min (bands at 320 k-points) on 16 vCPUs (AMD EPYC), summing to 5.2 min.", "BoltzTraP2, band interpolation and Boltzmann transport (24 atoms, 12 bands, 52 irreducible k-points): 8 s on 4 vCPUs (AMD EPYC).", "Together these used 83 vCPU-minutes."]}}